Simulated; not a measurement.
{"subject": "A step of wet etching: the Si–Si bond of SiH(SiH₃)₂–SiH₃, attacked in water by H₃O⁺ (hydrolysis), with 3 further water molecules", "context": "The cluster is a free molecule that stands for one site of silicon, with no lattice to hold it. The etchant is met in acid baths. Clusters and etchants are crossed systematically, so this needn't be a workable etch, and one step's rate isn't a film's etch rate.", "cluster_smiles": "[SiH3][SiH:1]([SiH3])[SiH3:2]", "etchant_smiles": "[OH3+:3]", "numbered_atoms": "1 is the centre, 2 leaves it, and 3 or an atom like it attacks. Protons on N, O, S and halogens are free to move, so the names are of the starting forms.", "total_charge": 1, "method": {"search": "A learned potential (OrbMol-v2), with a correction for the solvent that we fitted to DFT, searched at random for the complexes, intermediates and saddles, with protons passing directly or by way of the other molecules. It kept only paths on which the named etchant breaks the named bond, though a water may bind the centre too, and which leave the cluster's other bonds whole. So an attack by another of the molecules, on another bond or on a capping group may be faster. Most of that search ran on a quicker network that we taught to copy the potential, which then refined the lowest. All structures are closed shells, so no path by way of radicals, or of the solid's own electrons and holes, was searched.", "structures_and_vibrations": "B3LYP-D4 in PySCF, in a C-PCM continuum of water with SMD's radii (but at least 2 Å for metals), then converged the lowest candidates, followed each saddle downhill to both its ends by relaxations in short steps, and gave the vibrations, by differences of its forces. Its basis is def2-SVP on H to F, and def2-TZVP on heavier atoms without the main groups' f functions, with diffuse functions on N, chalcogens and halogens. Every structure, vibration and energy here is from DFT or beyond. ", "energies": "Final energies are single points by PySCF, in the def2-TZVPD basis with density fitting, in SMD's continuum of water at 25 °C, with SMD18's radii for Br and I and at least 2 Å for each metal. Elements past Kr have def2's scalar-relativistic core potentials, and there is no other relativity, no spin–orbit coupling and no counterpoise correction. The second continuum is C-PCM, with 1.2 times the van der Waals radii (1.32 Å for H, and at least 2.4 Å for metals) and no surface tensions. The values in a vacuum are on the same structures. There most ions with two or more negative charges don't bind their last electrons, which only the basis holds in. CCSD(T) is a composite estimate of its basis limit in a vacuum, with ωB97M-V's solvation energy added: Hartree–Fock in quadruple zeta, MP2's correlation extrapolated from triple and quadruple zeta (both by PySCF), and Psi4's DLPNO-CCSD(T) less its local MP2 in triple zeta, with its normal cut-offs, but for a tight one on pairs and looser ones on triples. The bases are jun-cc-pV(n+d)Z for H, B to F and Al to Cl, cc-pwCVnZ for the d block, and aug-cc-pwCVnZ less its highest diffuse shell for the heavier p block, with core potentials from Cu on. The d block's outer cores and the heavier p block's d shells are correlated, and other cores are frozen. On 14 small reactions of ours, the local approximation was 0.014 eV (0.6% of their mean size) from canonical CCSD(T) on average, and at most 0.04 eV (3%), and bound every complex a little too weakly.", "charges_and_bond_orders": "Charges, Wiberg's bond orders (both in intrinsic atomic orbitals) and frontier levels are ωB97M-V's in SMD. Atoms are numbered by their lines in that point's own structure, and angles are in degrees.", "free_energies": "A free energy adds to each method's energy the zero-point and thermal terms of a rigid rotor and harmonic oscillator, with Grimme's free-rotor entropy for soft modes, at 1 mol/L. Each state is the lowest arrangement that was found for it, with no symmetry number or entropy of conformers, so values are for one bond. Changes of conformer and of hydrogen bonds, the moves of protons away from an intermediate's centre or within the reactants' and products' complexes, and a metal's uptake of water are all taken to be fast.", "barriers_and_rates": "The barrier is the largest rise in free energy along the path, from the separate reactants, their complex, or any intermediate that is reached before that rise's top. B3LYP-D4, with estimated thermal terms, judges which minima off the path are so reached. But where such a minimum seemed deep enough to raise the barrier, and its way in lay within about 30 kJ/mol of that top, ωB97M-V at 25 °C settles it for all methods. Every method's barrier is along the path that is lowest by ωB97M-V, which needn't be its own lowest. Rates are Eyring's, with no tunnelling or recrossing. The continuum is that of pure water at 25 °C at every temperature, which is a rough stand-in for a hot or concentrated bath, and its own entropy is counted in the energy. Bringing molecules together costs a gas's entropy here, so a barrier from the separate reactants probably grows too fast with temperature, by roughly 15 kJ/mol in 100 K, and these rates give no reliable activation energy."}, "known_errors": "These calculations missed their check against measurements, in every method. On 31 measured rates of molecules in water, ωB97M-V's barriers are 13 kJ/mol (17%) off on average, which is over a hundredfold in rate. It orders 49 of 53 clearly different pairs of molecules' rates rightly, but its differences are about as far off as the measured ones are large. Against 19 etch rates of Si, Ge and their compounds, each taken as one site's barrier, it's 27 kJ/mol (30%) off, and orders only 16 of 21 clear pairs rightly, so it doesn't predict selectivities. Its 22 activation energies are 30 kJ/mol (51%) too low on average. No molecule tested an oxidation, fluoride's attack on Si, or any bond of Si or Ge but Si–O, and nothing tested HfO₂, ZrO₂, a low-k film or any III–V compound but AlN. For Si–Si and Si–H bonds, ωB97M-V's barriers are 4 kJ/mol (5%) off on average against five etch rates of silicon, in baths with no oxidant. H₃O⁺ has to stay beside the bond, and one of its own few waters attacks, so its barrier is probably higher than in a bath. Water's own path also runs in such a bath, so a barrier above water's doesn't mean that this etchant slows the step. In our own tests, three new searches in place of the one, with an earlier and less thorough way of following them up, moved 102 barriers by 4 kJ/mol (6%) on average, 13 of them by over 10, and by at most 26. Converging and vibrating the structures again in a triple-zeta basis on every atom moved 21 smaller cases' barriers by 1.2 kJ/mol (1.4%) on average, and by at most 4. The forces leave out the grid's response. Adding it, on a finer grid, moved 34 structures' free energies by 0.3 kJ/mol on average (0.4% of a typical barrier), and by at most 3.", "separate_reactants": {"about": "The zero of every level is the cluster alone at 1 mol/L, and the etchant together with its waters at 1 mol/L, each in the continuum.", "cluster": {"centre": "Si2", "centre's_charge": -0.0, "centre's_neighbours": [{"atoms": "Si2–Si4", "group": "SiH₃, which leaves", "length_ang": 2.346, "bond_order": 1.0, "charge": 0.41}, {"atoms": "Si2–Si1", "group": "SiH₃", "length_ang": 2.346, "bond_order": 1.0, "charge": 0.41, "angle_from_the_leaving_atom": 110}, {"atoms": "Si2–Si3", "group": "SiH₃", "length_ang": 2.346, "bond_order": 1.0, "charge": 0.41, "angle_from_the_leaving_atom": 110}, {"atoms": "Si2–H8", "group": "H", "length_ang": 1.491, "bond_order": 0.96, "charge": -0.09, "angle_from_the_leaving_atom": 109}], "highest_filled_eV": -9.767, "lowest_empty_eV": 1.078}, "etchant_with_its_waters": {"molecules": "H₃O⁺ + 3 H₂O", "highest_filled_eV": -12.24, "imaginary_modes_counted_as_real_per_cm": ["30i"]}}, "mechanism": "direct: no adduct of the new group was found to lie on the path", "lowest_path_found": [{"point": "the reactants' complex", "molecules": "Si₄H₁₀ + H₃O⁺ + 3 H₂O", "free_energy_at_25_C_kJ_per_mol": {"ωB97M-V": 33.1, "PBE0-D3(BJ)": 30.6, "r²SCAN-D4": 33.7, "LC-ωPBE-D3(BJ)": 31.3, "CCSD(T)": 35.4, "ωB97M-V in C-PCM": 39.7}, "energy_without_thermal_terms_by_ωB97M-V_kJ_per_mol": -19.7, "centre": "Si2", "centre's_charge": -0.01, "centre's_neighbours": [{"atoms": "Si2–Si4", "group": "SiH₃, which leaves", "length_ang": 2.347, "bond_order": 1.0, "charge": 0.42}, {"atoms": "Si2–Si1", "group": "SiH₃", "length_ang": 2.347, "bond_order": 1.0, "charge": 0.41, "angle_from_the_leaving_atom": 110}, {"atoms": "Si2–Si3", "group": "SiH₃", "length_ang": 2.346, "bond_order": 1.0, "charge": 0.41, "angle_from_the_leaving_atom": 109}, {"atoms": "Si2–H12", "group": "H", "length_ang": 1.49, "bond_order": 0.96, "charge": -0.1, "angle_from_the_leaving_atom": 109}]}, {"point": "saddle 1", "what": "Between the two ends of its descents, Si2–O6 forms, Si2–Si4 breaks, H24 moves from O6 to O7 and H27 moves from O8 to Si4.", "unstable_mode_per_cm": "785i", "that_mode_mostly_changes": ["Si4–H27", "O8–H27"], "free_energy_at_25_C_kJ_per_mol": {"ωB97M-V": 190.3, "PBE0-D3(BJ)": 187.5, "r²SCAN-D4": 183.6, "LC-ωPBE-D3(BJ)": 198.7, "CCSD(T)": 208.4, "ωB97M-V in C-PCM": 200.2}, "energy_without_thermal_terms_by_ωB97M-V_kJ_per_mol": 132.3, "centre": "Si2", "centre's_charge": 0.48, "centre's_neighbours": [{"atoms": "Si2–Si4", "group": "SiH₃, which leaves", "length_ang": 3.126, "bond_order": 0.23, "charge": -0.01}, {"atoms": "Si2–Si1", "group": "SiH₃", "length_ang": 2.345, "bond_order": 0.98, "charge": 0.39, "angle_from_the_leaving_atom": 79}, {"atoms": "Si2–Si3", "group": "SiH₃", "length_ang": 2.351, "bond_order": 0.98, "charge": 0.42, "angle_from_the_leaving_atom": 81}, {"atoms": "Si2–O6", "group": "OH₂", "length_ang": 1.845, "bond_order": 0.48, "charge": -0.7, "hydrogen_bonds_accepted": 0, "angle_from_the_leaving_atom": 178}, {"atoms": "Si2–H12", "group": "H", "length_ang": 1.472, "bond_order": 0.94, "charge": -0.11, "angle_from_the_leaving_atom": 86}], "other_changing_bonds": [{"atoms": "Si4–H27", "length_ang": 1.97, "bond_order": 0.38}, {"atoms": "O6–H24", "length_ang": 1.068, "bond_order": 0.58}, {"atoms": "O7–H24", "length_ang": 1.422, "bond_order": 0.25}, {"atoms": "O8–H27", "length_ang": 1.155, "bond_order": 0.48}]}, {"point": "the products' complex", "molecules": "Si₃H₈O + SiH₄ + H₃O⁺ + 2 H₂O", "energy_without_thermal_terms_by_ωB97M-V_kJ_per_mol": -59.7, "centre": "Si2", "centre's_charge": 0.67, "centre's_neighbours": [{"atoms": "Si2–Si4", "group": "SiH₄, which leaves", "length_ang": 4.51, "bond_order": 0, "charge": 0.56}, {"atoms": "Si2–Si1", "group": "SiH₃", "length_ang": 2.348, "bond_order": 0.98, "charge": 0.38}, {"atoms": "Si2–Si3", "group": "SiH₃", "length_ang": 2.354, "bond_order": 0.97, "charge": 0.36}, {"atoms": "Si2–O6", "group": "OH", "length_ang": 1.68, "bond_order": 0.72, "charge": -0.85, "hydrogen_bonds_accepted": 1}, {"atoms": "Si2–H12", "group": "H", "length_ang": 1.49, "bond_order": 0.91, "charge": -0.15}]}], "barrier": {"range_over_the_methods_kJ_per_mol": 24.8, "that_range_as_percent_of_ωB97M-V's_barrier": 13, "by_ωB97M-V_it_runs": "from the separate reactants to saddle 1", "its_parts_by_ωB97M-V_kJ_per_mol": {"energy_in_a_vacuum": 165.4, "the_continuum": -33.1, "zero_point_energy": -1.4, "thermal_enthalpy": -5.0, "minus_T_times_entropy": 64.4}, "the_same_rise_by_the_structures'_B3LYP-D4_kJ_per_mol": 203.3}, "rates": [{"celsius": 25, "barrier_by_ωB97M-V_kJ_per_mol": 190.3, "log10_of_the_rate_per_second_with_1_mol_per_L_of_etchant": {"ωB97M-V": -20.6, "PBE0-D3(BJ)": -20.1, "r²SCAN-D4": -19.4, "LC-ωPBE-D3(BJ)": -22.0, "CCSD(T)": -23.7, "ωB97M-V in C-PCM": -22.3}, "log10_of_the_dilute_rate_constant_from_the_separate_reactants_by_ωB97M-V_L_per_mol_s": -20.6}, {"celsius": 80, "barrier_by_ωB97M-V_kJ_per_mol": 201.5, "log10_of_the_rate_per_second_with_1_mol_per_L_of_etchant": {"ωB97M-V": -16.9, "PBE0-D3(BJ)": -16.5, "r²SCAN-D4": -15.9, "LC-ωPBE-D3(BJ)": -18.2, "CCSD(T)": -19.6, "ωB97M-V in C-PCM": -18.4}}, {"celsius": 160, "barrier_by_ωB97M-V_kJ_per_mol": 217.4, "log10_of_the_rate_per_second_with_1_mol_per_L_of_etchant": {"ωB97M-V": -13.3, "PBE0-D3(BJ)": -12.9, "r²SCAN-D4": -12.4, "LC-ωPBE-D3(BJ)": -14.3, "CCSD(T)": -15.4, "ωB97M-V in C-PCM": -14.5}}], "net_reaction": {"about": "That bond's reaction with the neutral reagent, between separate molecules in the continuum with no explicit water, each at 1 mol/L but for water, which is pure. Against eight measured equilibria, ωB97M-V's net reactions are 28 kJ/mol (109%) too favourable for the four in which HF replaces a borate's OH, and 6 (47%) off on average for the rest.", "smiles": "O + [SiH3][SiH]([SiH3])[SiH3] >> O[SiH]([SiH3])[SiH3] + [SiH4]", "free_energy_at_25_C_kJ_per_mol": {"ωB97M-V": -60.4, "PBE0-D3(BJ)": -39.5, "r²SCAN-D4": -52.9, "LC-ωPBE-D3(BJ)": -45.9, "CCSD(T)": -53.1, "ωB97M-V in C-PCM": -64.4}, "energy_without_thermal_terms_by_ωB97M-V_kJ_per_mol": -42.9}, "other_saddles_or_held_points": {"about": "These are the structures' own B3LYP-D4 energies, with no thermal terms, above the reactants' complex. None is on the paths above.", "list": [{"between": ["the products' complex", "an intermediate with the bond broken and a new group on the centre"], "is_a_saddle": true, "energy_kJ_per_mol": 176.3, "changing_bonds_ang": ["Si–H 1.91", "O–H 1.31", "O–H 1.48", "O–H 1.06", "O–H 1.05", "O–H 1.12", "O–H 1.17", "O–H 1.44"]}, {"between": ["the reactants' complex", "an intermediate with the bond broken and a new group on the centre"], "is_a_saddle": true, "energy_kJ_per_mol": 180.6, "changing_bonds_ang": ["Si–Si 3.01"]}]}, "starts_in_the_search": 9222, "series": ["Si–SiH₃, with H or SiH₃ on the centre, in which what changes is the number of SiH₃ groups on the centre", "SiH–SiH₃, with SiH₃ or GeH₃ on the centre, in which what changes is the number of GeH₃ groups on the centre", "MH with three M′H₃ groups, one of which leaves, in which what changes is the elements M and M′", "SiH–SiH₃, with SiH₃ or OSiH₃ on the centre, in which what changes is the number of OSiH₃ groups on the centre", "SiH(SiH₃)₂–SiH₃ with each etchant"], "structures_ang": {"the separate cluster": ["Si -0.854 -2.035 -0.219", "Si -0.554 0.232 0.304", "Si -0.176 1.452 -1.663", "Si 1.281 0.477 1.745", "H 0.366 -2.557 -0.890", "H -1.093 -2.835 1.012", "H -2.010 -2.222 -1.136", "H -1.780 0.748 0.977", "H 1.048 0.942 -2.337", "H 0.017 2.896 -1.365", "H -1.322 1.314 -2.602", "H 1.491 1.907 2.096", "H 1.077 -0.292 3.001", "H 2.510 -0.028 1.078"], "the reactants' complex": ["Si 0.524 2.298 0.777", "Si -1.132 0.926 -0.163", "Si -0.574 0.390 -2.378", "Si -3.194 2.048 -0.126", "O 1.615 -2.045 0.765", "O 0.801 -0.736 2.831", "O -0.353 -2.884 -0.673", "O 3.198 -0.575 -0.630", "H 0.202 2.621 2.192", "H 1.858 1.648 0.728", "H 0.594 3.571 0.011", "H -1.252 -0.326 0.636", "H 0.778 -0.222 -2.460", "H -1.559 -0.558 -2.963", "H -0.573 1.631 -3.198", "H -4.267 1.207 -0.720", "H -3.584 2.394 1.266", "H -3.095 3.306 -0.913", "H 1.275 -1.521 1.574", "H 0.821 -2.362 0.206", "H 2.218 -1.446 0.195", "H 1.016 -1.200 3.656", "H -0.165 -0.635 2.842", "H -0.402 -3.854 -0.686", "H -1.213 -2.592 -0.330", "H 3.744 -1.118 -1.221", "H 2.718 0.032 -1.219"], "saddle 1": ["Si -0.504 -1.384 -1.446", "Si 0.894 -0.430 0.176", "Si 2.147 -1.811 1.609", "Si -1.418 -1.543 1.962", "O -1.216 2.410 -1.266", "O 2.241 0.294 -0.856", "O 1.493 2.401 -1.944", "O -2.009 1.311 0.981", "H 0.257 -1.557 -2.714", "H -1.664 -0.496 -1.710", "H -0.990 -2.712 -1.000", "H 0.538 0.891 0.722", "H 2.019 -3.230 1.198", "H 3.574 -1.404 1.497", "H 1.713 -1.654 3.018", "H -1.403 -1.312 3.449", "H -0.584 -2.783 1.817", "H -2.802 -2.074 1.701", "H -1.704 1.715 0.097", "H -1.573 3.314 -1.297", "H -1.649 1.947 -2.004", "H 2.760 -0.266 -1.462", "H 0.535 2.496 -1.720", "H 1.981 1.206 -1.348", "H 1.932 3.182 -1.567", "H -2.981 1.235 0.939", "H -1.588 0.253 1.170"], "the products' complex": ["Si 0.202 -2.973 1.675", "Si 1.508 -1.117 1.070", "Si 2.409 -1.335 -1.094", "Si -1.327 -0.106 -2.289", "O 0.835 2.546 -0.129", "O 0.513 0.232 1.179", "O -1.951 0.662 1.554", "O -1.890 2.759 0.221", "H 1.054 -4.191 1.660", "H -0.913 -3.152 0.709", "H -0.369 -2.800 3.037", "H 2.637 -0.965 2.031", "H 1.375 -1.780 -2.064", "H 3.496 -2.350 -1.063", "H 2.973 -0.041 -1.564", "H -2.554 0.719 -2.400", "H -0.146 0.780 -2.160", "H -1.184 -0.945 -3.505", "H -0.965 0.373 1.445", "H 1.438 3.208 0.245", "H -0.917 2.832 0.053", "H 0.749 1.074 0.701", "H -1.425 -0.980 -1.097", "H -2.015 1.571 0.999", "H -2.509 -0.008 1.119", "H 1.112 2.434 -1.053", "H -2.137 3.554 0.719"]}, "run_times": ["search by a learned potential (OrbMol-v2) plus a model of solvation (27 atoms): 630 s on 32 vCPUs (Intel Xeon).", "convergence of saddles, with the descents to their ends, by B3LYP-D4 in C-PCM water, in PySCF, 3 runs (27 atoms): 583 to 1,281 s each on 8 vCPUs (AMD EPYC).", "relaxation of the lowest candidates by B3LYP-D4 in C-PCM water, in PySCF, 2 runs (27 atoms): 387 to 425 s each on 8 vCPUs (AMD EPYC).", "vibrations by B3LYP-D4 in C-PCM water, in PySCF, 4 runs (14 to 27 atoms): 98 to 923 s each on 16 vCPUs (AMD EPYC, Intel Xeon).", "search by a learned potential (OrbMol-v2) plus a model of solvation, 3 runs (12 to 14 atoms): 17 to 310 s each on 16 vCPUs (AMD EPYC).", "relaxation of the lowest candidates by B3LYP-D4 in C-PCM water, in PySCF, 5 runs (3 to 14 atoms): 15 to 125 s each on 4 vCPUs (AMD EPYC).", "vibrations by B3LYP-D4 in C-PCM water, in PySCF, 4 runs (3 to 13 atoms): 7 to 205 s each on 4 vCPUs (AMD EPYC, Intel Xeon).", "search by a learned potential (OrbMol-v2) plus a model of solvation, 2 runs (3 to 5 atoms): 10 to 16 s each on 4 vCPUs (AMD EPYC).", "def2-TZVPD single points in PySCF, in four functionals in SMD water, and in ωB97M-V also in C-PCM and a vacuum, 8 runs (3 to 27 atoms): 18 to 789 s each on 4 vCPUs (AMD EPYC)."]}